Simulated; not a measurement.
{"formula": "BS2F3", "space_group": "C2/c", "property": "relaxed structure and formation energy", "method": {"name": "r²SCAN+rVV10", "program": "dft", "known_error": "On crystals of molecules or chains in our tests, it missed measured formation enthalpies by 0.07 eV per atom and volumes by 3% on average; but in 131 F-rich crystals, r²SCAN+rVV10, mostly without a U, made every volume smaller than the measured one, by 6% on average. Its competing phases and elements may have used one too. Put on one zero, their energies agreed within 0.13 meV per atom in nine of ten, but about one magnetic run in fifty ended in another state."}, "notes": ["The hull is built from a list of measured and predicted phases of these elements, in the same method. Most of those were relaxed by a learned potential and then loosely by DFT, which in a few left the potential's cell as it was.", "A label such as F1 counts that element's sites, in the structure's order.", "Our list of phases has no other structure of this formula, so none was compared.", "The gap of a halide in r²SCAN+rVV10 is typically 25 to 35% too narrow, by our tests."], "caution": "Some of these results are doubtful; see the notes after them.", "structure": {"cell": {"a": 8.245, "b": 9.477, "c": 5.752, "beta": 104.52}, "sites": [["B", "4e", 0, 0.0995, 0.25], ["S", "8f", 0.0636, 0.4195, 0.9196], ["F", "4e", 0, 0.9595, 0.25], ["F", "8f", 0.1411, 0.1671, 0.332]], "relaxed_in": "r²SCAN+rVV10", "before_relaxation": {"source": "a calculated one from the Alexandria database", "space_group": "C2/c", "cell": {"a": 10.355, "b": 10.745, "c": 5.826, "beta": 119.43}, "sites": [["B", "4e", 0, 0.0962, 0.25], ["S", "8f", 0.0554, 0.4277, 0.944], ["F", "4e", 0, 0.9714, 0.25], ["F", "8f", 0.1277, 0.1565, 0.372]]}}, "values": {"formation_energy_eV_per_atom": -1.953, "energy_above_hull_meV_per_atom": 57, "cohesive_energy_eV_per_atom": 4.47, "band_gap_eV": 2.54, "gap_is_direct": true, "least_direct_gap_eV": 2.54, "density_g_per_cm3": 2.01, "volume_Å3_per_atom": 18.13, "magnetic_order": "none", "dimensions_of_bonding": 1, "is_polar": false, "nearest_neighbours_Å": {"B–F": 1.31, "S–S": 1.97}, "neighbours": {"B": "3 F (2 at 1.31 and 1 at 1.33 Å)", "S": "2 S at 1.97 and 2.18 Å (103° apart)", "F1": "1 B at 1.33 Å", "F2": "1 B at 1.31 Å"}, "lowest_mixture_of_other_formulas": [{"formula": "BF3", "space_group": "P2_1/c", "share_of_atoms": 0.667, "formation_energy_eV_per_atom": -3.015, "structure_is_from": "the Materials Project"}, {"formula": "S", "share_of_atoms": 0.333}], "energy_above_that_mixture_meV_per_atom": 57}, "notes_on_the_results": {"notes": ["DFT reaches this structure both by itself and after a learned potential has taken the relaxation's first steps. No distortion of lower symmetry was looked for, except any that an order of spins or orbitals brings, so the crystal may be unstable against one.", "The crystal's relaxation moved far from the starting structure.", "The strongest bonds, judged by their lengths, form chains and separate BF₃ groups, and the shortest contact between those is F–F at 2.77 Å. That joins two of one kind of part, and not parts of different kinds.", "The formation energy is relative to α-rhombohedral B, orthorhombic S₈ and F₂ molecules.", "No moments survive from a start with parallel spins.", "The band gap is direct, at the zone-boundary point k = (0, 1, 0). Here k is in the reciprocal axes of the conventional cell."]}, "run_times": {"relaxation_and_ground_state": ["The learned potential PET-MAD, first guess at the structure, which DFT may not use (12 atoms): 14 s on 4 vCPUs (AMD EPYC).", "r²SCAN+rVV10 single point, 2 runs (12 atoms, 36 k-points, spin-polarised): 12 to 13 s each on 4 vCPUs.", "r²SCAN+rVV10 relaxation, 4 runs (12 atoms): from 5 s (40 k-points, 2 steps) to 12 s (36 k-points, 15 steps) on 16 vCPUs (AMD EPYC), summing to 34 s.", "r²SCAN+rVV10 relaxation (12 atoms, 24 k-points, 13 steps): 20 s on 4 vCPUs (AMD EPYC).", "r²SCAN+rVV10 single point with band energies (12 atoms, 40 k-points, bands at 91 k-points): 8 s on 16 vCPUs (AMD EPYC).", "r²SCAN+rVV10 single point with band energies (12 atoms, 40 k-points, bands at 5 k-points): 7 s on 4 vCPUs (AMD EPYC).", "Together these used 16 vCPU-minutes."]}}